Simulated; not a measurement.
{"formula": "V3O5F", "space_group": "Pmn2_1", "property": "relaxed structure and formation energy", "method": {"name": "r²SCAN", "program": "dft", "known_error": "On oxides and halides in our tests, it missed measured formation enthalpies by 0.07 eV per atom and volumes by 1% on average. Its competing phases and elements may have used any of our builds. Put on one zero, their energies agreed within 0.13 meV per atom in nine of ten, but about one magnetic run in fifty ended in another state."}, "notes": ["A learned potential took the relaxation's first steps, and DFT finished it. No distortion of lower symmetry was looked for, except any that an order of spins or orbitals brings, so the crystal may be unstable against one.", "The hull is built from a list of measured and predicted phases of these elements, in the same method. Most of those were relaxed by a learned potential and then loosely by DFT, which in a few left the potential's cell as it was.", "In our tests the cohesive energies of 22 transition metals missed by 0.4 eV per atom on average, and a compound carries its elements' errors in proportion.", "The states at the Fermi level are averaged over about 0.1 eV.", "A label such as V1 counts that element's sites, in the structure's order.", "The formation energy is relative to bcc V, O₂ molecules and F₂ molecules.", "Without a U, r²SCAN can turn an insulating oxide or halide with moments into a metal.", "r²SCAN can give a metal moments that are too large, or that the real one lacks, and can choose the wrong order."], "structure": {"cell": {"a": 2.937, "b": 4.548, "c": 13.672}, "sites": [["V", "2a", 0, 0.2068, 0], ["V", "2a", 0, 0.2093, 0.3147], ["V", "2a", 0, 0.2891, 0.657], ["O", "2a", 0, 0.5198, 0.2232], ["O", "2a", 0, 0.5714, 0.5512], ["O", "2a", 0, 0.9276, 0.0896], ["O", "2a", 0, 0.953, 0.4214], ["O", "2a", 0, 0.9744, 0.7556], ["F", "2a", 0, 0.5568, 0.8866]], "relaxed_in": "r²SCAN", "before_relaxation": {"source": "a calculated one from the Materials Project", "space_group": "Pmn2_1", "cell": {"a": 2.905, "b": 4.579, "c": 13.743}, "sites": [["V", "2a", 0, 0.213, 0], ["V", "2a", 0, 0.2165, 0.317], ["V", "2a", 0, 0.28, 0.6583], ["O", "2a", 0, 0.5259, 0.227], ["O", "2a", 0, 0.5723, 0.557], ["O", "2a", 0, 0.9265, 0.0923], ["O", "2a", 0, 0.96, 0.4242], ["O", "2a", 0, 0.9698, 0.7578], ["F", "2a", 0, 0.5497, 0.891]]}}, "values": {"formation_energy_eV_per_atom": -2.763, "energy_above_hull_meV_per_atom": 6, "cohesive_energy_eV_per_atom": 6.0, "band_gap_eV": 0.0, "states_at_fermi_level_per_eV_per_atom": 0.29, "unenhanced_sommerfeld_coefficient_mJ_per_K2_per_mol_of_atoms": 0.69, "density_g_per_cm3": 4.58, "volume_Å3_per_atom": 10.15, "magnetic_order": "ferromagnetic", "kind_of_order_is_decided_in_this_method": true, "net_moment_μB_per_formula_unit": 4.0, "dimensions_of_bonding": 3, "is_polar": true, "nearest_neighbours_Å": {"V–O": 1.76, "V–F": 2.06}, "neighbours": {"V1": "5 O (1 at 1.76, 2 at 1.91 and 2 at 1.96 Å) and 1 F at 2.22 Å [VO₅F octahedron, uneven bonds, angles 80 to 100°]", "V2": "4 O (3 at 1.87 and 1 at 1.89 Å) and 2 F at 2.06 Å [VO₄F₂ octahedron, angles 83 to 103°]", "V3": "6 O (3 at 1.93, 1 at 1.97 and 2 at 1.99 Å) [VO₆ octahedron, angles 83 to 99°]", "O1, O2, O4 and O5": "3 V at 1.87 to 1.97 Å", "O3": "3 V (1 at 1.76 and 2 at 1.99 Å)", "F": "3 V (2 at 2.06 and 1 at 2.22 Å)"}, "shortest_distances_of_other_pairs_Å": {"V–V": 2.94}, "lowest_mixture_of_other_formulas": [{"formula": "V6O11F", "space_group": "Amm2", "share_of_atoms": 0.667, "formation_energy_eV_per_atom": -2.708, "structure_is_from": "the Materials Project"}, {"formula": "V3O4F2", "space_group": "Pmn2_1", "share_of_atoms": 0.333, "formation_energy_eV_per_atom": -2.886, "structure_is_from": "the Materials Project"}], "energy_above_that_mixture_meV_per_atom": 5}, "notes_on_the_results": {"notes": ["Through its 5 O and 1 F, V1 shares edges with 2 V, and corners with 8 V (V–O/F–V 129 to 135°). Through its 4 O and 2 F, V2 shares edges with 2 V, and corners with 8 V (V–O/F–V 128 to 135°). Through its 6 O, V3 shares edges with 2 V, and corners with 8 V (V–O–V 128 to 133°).", "The crystal lies 6 meV per atom above another structure of this formula, one from the Materials Project in space group Pmn2_1 too but with its atoms arranged differently. That structure has a formation energy of −2.769 eV per atom and 10.1 Å³ per atom, and is listed with 18 atoms in its primitive cell. On its own mesh of k-points, that structure's gap is zero in r²SCAN (a full calculation may find another magnetic order, and a gap that differs by about 1 eV).", "It has no gap, as the valence and conduction bands overlap, by at least 0.22 eV."]}, "run_times": {"relaxation_and_ground_state": ["r²SCAN single point, 11 runs (18 atoms): from 12 s (144 k-points, light settings) to 8.0 min (480 k-points, spin-polarised) on 4 vCPUs, summing to 17 min.", "r²SCAN single point, 37 runs (spin-polarised): from 13 s (18 atoms, 216 k-points, light settings) to 1.9 min (36 atoms, 240 k-points) on 16 vCPUs (AMD EPYC), summing to 21 min.", "r²SCAN single point (36 atoms, 240 k-points, spin-polarised): 7 s on one H100 GPU.", "r²SCAN relaxation (18 atoms, 192 k-points, spin-polarised, 10 steps): 1.8 min on 4 vCPUs (AMD EPYC 9R45).", "r²SCAN relaxation, 6 runs (spin-polarised): from 26 s (18 atoms, 120 k-points, 7 steps) to 4.6 min (36 atoms, 64 k-points, 8 steps) on 16 vCPUs, summing to 11 min.", "r²SCAN relaxation, 4 runs (spin-polarised): from 5 s (18 atoms, 120 k-points, 7 steps) to 8 s (36 atoms, 96 k-points, 10 steps) on one H100 GPU, summing to 27 s.", "r²SCAN single point with band energies, 5 runs (18 atoms, 480 k-points, spin-polarised): from 50 s (bands at 14 k-points) to 82 s (bands at 367 k-points) on 16 vCPUs (AMD EPYC), summing to 5.4 min.", "Together these used 11 vCPU-hours and 34 s of an H100."]}}